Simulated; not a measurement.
{"formula": "MgHf2Au2", "space_group": "P4/mbm", "property": "orbital make-up of the electronic states", "method": {"name": "r²SCAN, with Löwdin's projections of the states", "program": "our DFT code", "known_error": "In our tests on 61 crystals, our DFT code and VASP agreed within 0.05 eV on a centre and 1 point on a share nine times in ten, but another choice of orbitals often changes a share by 10 to 60% of itself, and typically moves a centre by 0.1 eV, or by 0.3 for an early metal's d and 0.7 for a metal's p."}, "notes": ["Our DFT code projects the states on free atoms' orbitals, made orthogonal by Löwdin's method, and our own script averages over energy, so counts and shares are approximate.", "A shell's centre is the mean energy of the middle 80% of its filled states, over all its element's atoms, and its marks are the means around their 10% and 90% points. Its count includes its share of the bonds, so a formally empty shell has one too.", "Energies are from the Fermi level, and states are counted down to −12 eV, or −17 for Hf 5d. A shell may have gaps between its marks, so its centre is a mean and needn't be a level. Weight in a distant band can pull a mark far out, and the centre too.", "Densities of states are of both spins, and are converged to about 5%, except beside narrow peaks and in dips. Those at the Fermi level are averaged over about 0.1 eV, so beside a steep edge they take in its tail.", "The rest of the states lies in shells that aren't named, such as most elements' outer s, or in no orbital, as between the atoms. Most metals' empty p shells aren't projected on, so their neighbours' counts and shares take in part of that weight.", "These states are calculated without spin–orbit coupling, which would split Au 5d and Hf 5d."], "values": {"filled_shells": {"Hf 5d": {"electrons_per_atom": 3.2, "centre_eV": -2.51, "lower_mark_eV": -6.4, "upper_mark_eV": -0.4}, "Au 5d": {"electrons_per_atom": 9.4, "centre_eV": -5.82, "lower_mark_eV": -6.8, "upper_mark_eV": -4.7}}, "states_at_the_fermi_level_per_eV_per_atom": 0.51, "mean_states_per_eV_per_atom_in_ranges_from_the_fermi_level": {"−1.5 to 0 eV": 0.61, "−0.3 to 0 eV": 0.47, "0 to 0.3 eV": 0.56, "0 to 1.5 eV": 0.65}, "shares_at_the_fermi_level_percent": {"Hf 5d": 71, "Au 5d": 7, "the rest": 22}, "states_at_the_fermi_level_per_eV_per_atom_of_its_element": {"Hf 5d": 0.91, "Au 5d": 0.091}}, "structure": {"cell": {"a": 7.511, "c": 3.551}, "sites": [["Mg", "2a", 0, 0, 0], ["Hf", "4h", 0.1683, 0.6683, 0.5], ["Au", "4g", 0.3673, 0.8673, 0]], "relaxed_in": "r²SCAN", "starting_structure": "a calculated one from the Alexandria database"}, "ground_state": {"method": "r²SCAN", "program": "our DFT code", "energy_above_hull_meV_per_atom": 59, "magnetic_order": "none"}, "notes_on_the_results": {"notes": ["Within 1.5 eV of the Fermi level the density of states, per eV and atom and averaged over about 0.1 eV, is highest (0.98) at the upper end of that range. Within 1.5 eV of the Fermi level it is lowest (0.36) at +1.10 eV."]}, "run_times": {"this_property": ["Our DFT code, r²SCAN single point with density of states (10 atoms, 250 k-points, 1,539-point k-mesh for the density of states): 13 s on 16 vCPUs (AMD EPYC)."]}}